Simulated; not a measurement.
{"formula": "BaCe(AsO4)2", "space_group": "P-3", "property": "effective masses", "method": {"name": "r²SCAN without spin–orbit coupling or phonons, as the bare bands' conductivity masses, averaged over each edge's carriers at 300 K", "program": "The DFT code and BoltzTraP2 26.3.1"}, "notes": ["A carrier's mass is the harmonic mean over directions.", "The distance to the next band is the least at one k-point, among the states within 0.1 eV of the edge.", "Values are capped at 50 mₑ. A heavier mass is only rough, and the interpolation's noise can make it far too light.", "The remaining notes are on the crystal's structure and ground state.", "The gap in r²SCAN is typically 20 to 30% too narrow, by our tests."], "caution": "Some of these results are doubtful; see the notes after them.", "structure": {"cell": {"a": 5.458, "c": 7.854}, "sites": [["Ba", "1a", 0, 0, 0], ["Ce", "1b", 0, 0, 0.5], ["As", "2d", "1/3", "2/3", 0.2355], ["O", "2d", "1/3", "2/3", 0.0249], ["O", "6g", 0.0938, 0.3429, 0.3122]], "relaxed_in": "r²SCAN", "starting_structure": "a calculated one from the Alexandria database"}, "values": {"electron_mass_mₑ": "over 50", "electron_masses_by_direction_mₑ": {"in the ab plane": "over 50", "along c": "over 50"}, "electron_density_of_states_mass_mₑ": 49, "effective_density_of_conduction_states_at_300_K_per_cm3": 8.7e+21, "conduction_bottom_at": "L", "distance_to_the_next_conduction_band_eV": 0.16, "hole_mass_mₑ": 4.7, "hole_masses_by_direction_mₑ": {"in the ab plane": 4.9, "along c": 4.4}, "hole_density_of_states_mass_mₑ": 8.8, "effective_density_of_valence_states_at_300_K_per_cm3": 6.6e+20, "valence_top_at": "Γ", "distance_to_the_next_valence_band_eV": 0.0}, "ground_state": {"method": "r²SCAN", "program": "dft", "energy_above_hull_meV_per_atom": 35, "magnetic_order": "none"}, "notes_on_the_results": {"notes": ["The conduction band comes within 0.02 eV of its bottom at Γ too.", "Electrons, whose edge lies at L: 3700 mₑ in the ab plane and 17000 along c, with a harmonic mean of 5000. Their band comes within 0.02 eV of that edge at Γ, where the gap counts as direct. Their density-of-states mass, with all bands and valleys, is 49.2 mₑ. At the edge's own wavevector, the next band lies 0.16 eV higher. Among the states within 0.1 eV of the edge, that vertical distance is no smaller.", "Two bands meet at the valence top, to within 5 meV.", "The gap of these bands, 1.81 eV, is well under HSE06's with spin–orbit coupling, 3.25, so their edges may be other states than the real ones, or have other shapes.", "The conduction band may be cerium's 4f, which r²SCAN misplaces."], "on_the_method": {"known_error": "We have no test on bands as narrow as its electrons' and holes', whose masses depend strongly on the functional, and whose real carriers often hop as small polarons."}}, "run_times": {"this_property": ["r²SCAN single point with band energies, 2 runs (12 atoms, 48 k-points): 9 s (bands at 1 k-point) and 26 s (bands at 52 k-points) on 4 vCPUs (Intel Xeon).", "r²SCAN single point with band energies, 4 runs (12 atoms, 48 k-points): from 14 s (bands at 202 k-points) to 43 s (bands at 320 k-points) on 16 vCPUs (Intel Xeon), summing to 1.9 min.", "BoltzTraP2, band interpolation and Boltzmann transport (12 atoms, 9 bands, 513 irreducible k-points): 11 s on 4 vCPUs (AMD EPYC).", "Together these used 33 vCPU-minutes."]}}